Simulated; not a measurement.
{"formula": "Sr12RhAu6", "space_group": "R-3", "property": "plasma frequency and Fermi velocity", "method": {"name": "r²SCAN", "program": "The DFT code and BoltzTraP2 26.3.1", "known_error": "In our tests on 28 metals, its plasma frequencies missed the measured ones by 13% in the median and were mostly too high, most of all in the magnets Fe and FeSn, at 1.7 and 2.6 times the measured."}, "notes": ["BoltzTraP2 interpolated the bands from 1156 irreducible k-points. The sums over the Fermi surface are at 300 K, without spin–orbit coupling. The plasma frequency is Drude's, unscreened. All electrons are taken to have one mean free path λ, which isn't calculated. Correlations that make electrons heavier are left out."], "structure": {"cell": {"a": 13.825, "c": 12.866}, "sites": [["Sr", "18f", 0.0277, 0.2144, 0.3925], ["Sr", "18f", 0.0381, 0.1956, 0.8826], ["Rh", "3a", 0, 0, 0], ["Au", "18f", 0.0445, 0.2649, 0.6451]], "relaxed_in": "r²SCAN", "starting_structure": "a calculated one from the Alexandria database"}, "values": {"plasma_frequency_eV": 1.94, "rms_fermi_velocity_1e5_m_per_s": 3.35, "resistivity_times_mean_free_path_1e-16_ohm_m2": 46.1, "lowest_plasma_frequency_eV": 1.8, "highest_plasma_frequency_eV": 2.19, "resistivity_times_mean_free_path_along_best_axis_1e-16_ohm_m2": 37.0, "resistivity_times_mean_free_path_along_worst_axis_1e-16_ohm_m2": 52.6}, "ground_state": {"method": "r²SCAN", "program": "dft", "energy_above_hull_meV_per_atom": 33, "magnetic_order": "none"}, "notes_on_the_results": {"notes": ["The plasma frequency is 1.80 eV in the ab plane and 2.19 along c, with a root mean square of 1.94. On their own k-mesh, these sums have 0.48 states per eV and atom at the Fermi level.", "The resistivity times λ is 52.6 × 10⁻¹⁶ Ω m² in the ab plane and 37.0 along c, with a harmonic mean of 46.1."]}, "run_times": {"this_property": ["r²SCAN single point with band energies, 10 runs (19 atoms, 81 k-points): from 14 s (bands at 56 k-points) to 2.9 min (bands at 426 k-points) on 16 vCPUs, summing to 18 min.", "BoltzTraP2, band interpolation and Boltzmann transport, 5 runs (19 atoms, 8 bands): from 2 s (23 irreducible k-points) to 6 s (1,156 irreducible k-points) on 4 vCPUs (AMD EPYC), summing to 15 s.", "Together these used 4.9 vCPU-hours."]}}